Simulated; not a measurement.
{"material": "amorphous SiO₂/largely crystalline HfO₂ with an oxide layer of 75% Tl and 25% Ti", "family": "dipole layers between amorphous silica and largely crystalline hafnia", "design": {"dopant": "Tl", "codopant": "Ti", "share": 25}, "added_cations_1e14_per_cm2": {"Ti": 1.81, "Tl": 5.44}, "method": "Learned potentials made this structure. NEP89 quenched the two films, and PET-MAD relaxed them, and then, with every mass set to 25 u, melted the middle of the stack at 5000 K, held it at 3200 K for 4.5 ps, cooled it to 1400 K in 9 ps and then to 100 K, and relaxed it. r²SCAN at 500 eV (PAW, Γ point, dipole correction) then relaxed it for up to 12 steps, towards 0.12 eV/Å. Atoms tagged 0 stayed where the potentials put them, and those tagged 2 moved as one body. The undoped stacks' and crystalline oxides' values were calculated beforehand in the DFT code, with the same PAW files. A threshold shift is the vacuum step of a blank, which is the same stack with a layer of HfO₂, less this stack's.", "check_against_measurements": "This method missed its check: for six elements, differences between mean shifts were 0.32 V off, where 0.25 was allowed and predicting no change gives 0.44. That supports a large change's direction, and not its size. The other quantities are unchecked. Measured with Ti alone, in other stacks: about +0.25 V for 1 nm of its oxide (Maeng et al., Applied Physics Letters 96, 082905, 2010). No measured shift was compared for Tl.", "limits": "There is no silicon channel, gate metal or fixed charge, and the layer was put at the interface by hand. The potentials have no explicit long-range electrostatics. PET-MAD's energies favour large dipoles more than r²SCAN's do, so it probably exaggerates differences between layers. The slab's free faces can set its gap. The melt's height is fixed by an assumed volume for each oxide, which the added thickness mostly repeats.", "note": "This is one small glass. Its step scatters from glass to glass by 0.6 to 1.2 V, depending on the layer, so only the mean of many is a prediction. A state's shares are as the DFT code divides it among the atoms, and another division would give other shares.", "zero_of_the_shifts": "The blank only adds HfO₂ to HfO₂, which should shift nothing, yet its vacuum step lies 0.26 ± 0.05 V from that of the stack with no layer, for an unknown cause. So the zero of these shifts is unsure by about that much, and those from the blank were mostly more negative than the measured ones.", "threshold_shift_of_all_cells_V": {"mean": -0.962, "standard_error": 0.072, "cells": 125, "mean_from_the_stack_with_no_layer": -0.69}, "r2SCAN": {"vacuum_step_hafnia_less_silica_eV": -1.632, "slab_gap_eV": 3.267, "highest_filled_state_shares": {"Si": 0.02, "O": 0.61, "Hf": 0.02, "Ti": 0.01, "Tl": 0.35}, "lowest_empty_state_shares": {"Si": 0.01, "O": 0.32, "Hf": 0.04, "Ti": 0.07, "Tl": 0.56}, "threshold_shift_V": 0.259, "largest_force_left_eV_per_angstrom": 0.078, "dopants": {"Ti": {"effective_coordination_number": 3.94, "oxygen_bond_angstrom": 1.835, "share_of_its_oxygens_on_Si": 0.62, "share_of_its_oxygens_on_Hf": 0.25}, "Tl": {"effective_coordination_number": 3.1, "oxygen_bond_angstrom": 2.625, "share_of_its_oxygens_on_Si": 0.5, "share_of_its_oxygens_on_Hf": 0.56}}, "Si_O_Si_bridges": 43, "oxygens_on_one_Si": 10, "O_O_bonds": 0}, "structure_from_the_learned_potentials": {"cell_angstrom": [10.5, 10.5, 29.0], "elements": "Si Si Si O Si O Si O O O O Si Si Si Si O O Si O Si Si O O Si O Si O O Si O O Si O Si O Si Si O Si Si Si O O O O O O O O Si O O O O Si O O O O O O O O O O O O O O O O O O Hf Hf O O O O O O O O O Hf O O O O O O O O Hf O O O Hf O Hf O O Hf O Hf Hf Hf O O O Hf O O Hf Hf O O Hf O O Hf Hf O O O Hf Hf O O Hf Hf O Hf O O O O Hf Hf O O Hf O O Ti Tl Tl Tl O O O Ti Tl Tl Tl O O O O", "tags": "101111000111011101011101101001101000010001110000010101001001000001010111211112112111222122212111221211221122222222112222112121111211212112121221111111111111111", "positions_angstrom": [[3.007, 6.955, 11.131], [4.583, 10.281, 6.073], [5.712, 6.054, 10.958], [0.641, 0.82, 10.963], [10.064, 8.872, 11.98], [8.387, 3.865, 10.024], [7.96, 3.932, 8.459], [3.571, 0.845, 5.315], [2.392, 4.998, 7.577], [4.691, 2.386, 11.589], [5.935, 6.912, 9.616], [8.547, 6.357, 11.771], [2.43, 1.911, 5.832], [3.657, 2.179, 12.846], [4.518, 3.296, 10.261], [3.045, 0.644, 9.829], [4.439, 0.126, 7.676], [1.944, 4.233, 11.407], [9.932, 1.533, 7.332], [9.409, 3.728, 11.267], [9.555, 0.902, 11.169], [6.953, 6.332, 11.959], [4.771, 2.489, 8.854], [1.537, 6.949, 16.401], [5.559, 4.509, 10.53], [3.667, 1.329, 8.478], [3.189, 6.525, 9.585], [2.744, 3.464, 5.404], [8.448, 7.494, 6.63], [9.245, 7.572, 12.593], [4.457, 6.617, 11.789], [3.612, 7.319, 6.36], [1.978, 5.84, 11.78], [7.721, 10.218, 5.892], [0.664, 5.128, 5.711], [2.115, 6.365, 8.409], [6.062, 6.389, 8.099], [9.149, 2.279, 11.947], [2.249, 4.91, 5.952], [8.604, 1.15, 8.185], [9.87, 1.815, 5.728], [3.002, 3.886, 10.226], [10.358, 8.557, 10.371], [8.82, 6.536, 10.186], [9.361, 3.34, 5.39], [0.924, 1.578, 5.263], [7.606, 2.42, 8.0], [9.434, 7.773, 7.908], [8.337, 8.736, 5.59], [9.945, 7.357, 9.36], [4.711, 6.505, 7.238], [2.406, 3.282, 12.646], [7.852, 10.403, 7.504], [8.993, 10.125, 12.014], [9.651, 4.77, 6.134], [9.295, 4.494, 7.706], [0.679, 6.367, 9.107], [6.132, 10.405, 5.546], [3.072, 6.178, 5.304], [9.084, 4.929, 12.32], [4.128, 8.732, 5.774], [7.008, 7.414, 7.324], [8.808, 6.131, 5.8], [6.715, 4.896, 8.088], [2.352, 7.602, 7.37], [0.9, 9.325, 12.689], [8.712, 0.802, 5.148], [2.922, 6.952, 15.61], [2.51, 1.845, 7.459], [8.843, 0.871, 9.729], [2.809, 8.536, 11.208], [0.464, 3.869, 10.878], [8.537, 1.662, 23.778], [3.128, 6.908, 19.72], [8.254, 10.424, 19.661], [7.168, 5.351, 19.465], [4.361, 1.65, 20.228], [8.507, 3.413, 21.824], [1.861, 5.203, 19.871], [9.586, 3.471, 18.168], [0.853, 8.648, 23.852], [4.389, 8.698, 20.141], [1.839, 1.657, 19.886], [9.64, 5.121, 20.174], [4.662, 5.15, 22.308], [8.541, 8.654, 23.788], [8.504, 10.401, 21.832], [1.863, 8.601, 19.926], [5.782, 3.404, 22.012], [3.292, 1.655, 23.79], [8.51, 6.912, 21.822], [1.584, 3.42, 18.109], [0.537, 6.907, 22.023], [2.916, 3.391, 19.718], [4.283, 3.28, 18.209], [0.405, 1.526, 16.276], [3.293, 8.645, 23.778], [7.251, 6.903, 23.404], [1.586, 10.369, 18.149], [9.917, 5.158, 22.309], [4.285, 0.028, 18.204], [6.81, 3.25, 18.148], [7.246, 3.408, 23.404], [3.258, 6.884, 21.83], [8.402, 6.91, 19.778], [2.922, 10.412, 19.728], [9.917, 8.653, 22.321], [3.252, 10.407, 21.833], [3.253, 3.395, 21.824], [3.291, 5.141, 23.784], [9.918, 1.656, 22.316], [0.85, 1.656, 23.846], [0.848, 5.156, 23.842], [7.249, 10.405, 23.412], [5.53, 8.897, 18.313], [0.61, 5.604, 16.33], [0.53, 3.406, 22.026], [2.002, 10.402, 23.422], [6.102, 8.651, 23.836], [0.531, 10.403, 22.038], [8.26, 3.381, 19.657], [5.525, 4.915, 18.34], [6.096, 5.154, 23.834], [9.558, 10.321, 18.131], [8.538, 5.162, 23.775], [0.388, 5.075, 18.426], [5.633, 1.654, 18.661], [6.818, 0.066, 18.137], [7.09, 1.652, 20.078], [2.001, 6.898, 23.415], [0.412, 8.729, 18.457], [4.611, 6.899, 18.278], [4.661, 1.655, 22.314], [1.811, 6.943, 18.054], [6.099, 1.661, 23.837], [9.591, 1.635, 20.047], [7.167, 8.464, 19.461], [4.669, 8.649, 22.312], [0.407, 1.656, 18.25], [5.776, 10.405, 22.028], [9.639, 8.705, 20.178], [2.001, 3.402, 23.413], [5.783, 6.9, 22.013], [4.384, 5.104, 20.144], [2.159, 10.315, 11.305], [2.078, 3.452, 15.49], [6.301, 3.792, 14.402], [9.089, 0.285, 15.499], [9.642, 6.908, 18.228], [4.338, 2.377, 14.261], [3.034, 0.671, 12.653], [4.839, 6.91, 15.788], [8.772, 6.74, 15.625], [2.243, 10.287, 15.351], [5.64, 8.926, 13.03], [0.624, 8.306, 16.325], [5.482, 6.912, 14.222], [5.635, 5.329, 16.408], [5.639, 8.458, 16.405]]}, "structure_after_r2SCAN": {"cell_angstrom": [10.5, 10.5, 29.0], "elements": "Si Si Si O Si O Si O O O O Si Si Si Si O O Si O Si Si O O Si O Si O O Si O O Si O Si O Si Si O Si Si Si O O O O O O O O Si O O O O Si O O O O O O O O O O O O O O O O O O Hf Hf O O O O O O O O O Hf O O O O O O O O Hf O O O Hf O Hf O O Hf O Hf Hf Hf O O O Hf O O Hf Hf O O Hf O O Hf Hf O O O Hf Hf O O Hf Hf O Hf O O O O Hf Hf O O Hf O O Ti Tl Tl Tl O O O Ti Tl Tl Tl O O O O", "tags": "101111000111011101011101101001101000010001110000010101001001000001010111211112112111222122212111221211221122222222112222112121111211212112121221111111111111111", "positions_angstrom": [[2.968, 6.96, 11.127], [4.583, 10.281, 6.073], [5.664, 6.085, 10.972], [0.611, 0.774, 10.999], [10.01, 8.844, 12.009], [8.362, 3.854, 10.027], [7.96, 3.932, 8.459], [3.571, 0.845, 5.315], [2.392, 4.998, 7.577], [4.637, 2.368, 11.591], [5.919, 6.908, 9.615], [8.503, 6.343, 11.776], [2.43, 1.911, 5.832], [3.595, 2.158, 12.848], [4.483, 3.295, 10.27], [3.034, 0.651, 9.822], [4.439, 0.126, 7.676], [1.916, 4.22, 11.412], [9.932, 1.533, 7.332], [9.376, 3.716, 11.274], [9.521, 0.881, 11.184], [6.906, 6.36, 11.983], [4.771, 2.489, 8.854], [1.151, 5.986, 16.53], [5.493, 4.534, 10.568], [3.667, 1.329, 8.478], [3.187, 6.514, 9.59], [2.744, 3.464, 5.404], [8.448, 7.494, 6.63], [9.199, 7.542, 12.613], [4.431, 6.709, 11.798], [3.612, 7.319, 6.36], [1.972, 5.826, 11.782], [7.721, 10.218, 5.892], [0.664, 5.128, 5.711], [2.115, 6.365, 8.409], [6.062, 6.389, 8.099], [9.135, 2.265, 11.951], [2.249, 4.91, 5.952], [8.604, 1.15, 8.185], [9.87, 1.815, 5.728], [2.959, 3.863, 10.218], [10.318, 8.542, 10.4], [8.802, 6.51, 10.192], [9.361, 3.34, 5.39], [0.924, 1.578, 5.263], [7.606, 2.42, 8.0], [9.434, 7.773, 7.908], [8.337, 8.736, 5.59], [9.924, 7.349, 9.372], [4.711, 6.505, 7.238], [2.358, 3.267, 12.65], [7.852, 10.403, 7.504], [8.956, 10.106, 12.02], [9.651, 4.77, 6.134], [9.295, 4.494, 7.706], [0.68, 6.385, 9.114], [6.132, 10.405, 5.546], [3.072, 6.178, 5.304], [9.017, 4.907, 12.329], [4.128, 8.732, 5.774], [7.008, 7.414, 7.324], [8.808, 6.131, 5.8], [6.715, 4.896, 8.088], [2.352, 7.602, 7.37], [0.822, 9.248, 12.792], [8.712, 0.802, 5.148], [2.536, 5.96, 15.745], [2.51, 1.845, 7.459], [8.848, 0.86, 9.725], [2.675, 8.522, 11.183], [0.427, 3.884, 10.887], [8.072, 0.711, 23.909], [2.694, 5.956, 19.844], [7.815, 9.457, 19.779], [6.737, 4.398, 19.625], [3.916, 0.697, 20.358], [8.042, 2.462, 21.955], [1.417, 4.253, 19.994], [9.159, 2.521, 18.307], [0.387, 7.697, 23.983], [3.949, 7.748, 20.265], [1.402, 0.719, 20.014], [9.209, 4.177, 20.302], [4.196, 4.199, 22.439], [8.076, 7.703, 23.919], [8.039, 9.45, 21.963], [1.419, 7.64, 20.046], [5.316, 2.452, 22.143], [2.826, 0.703, 23.921], [8.045, 5.961, 21.954], [1.167, 2.472, 18.208], [0.072, 5.955, 22.154], [2.484, 2.447, 19.834], [3.866, 2.339, 18.341], [-0.056, 0.596, 16.41], [2.828, 7.694, 23.909], [6.786, 5.952, 23.535], [1.147, 9.428, 18.292], [9.452, 4.207, 22.44], [3.853, -0.934, 18.337], [6.39, 2.294, 18.306], [6.78, 2.457, 23.535], [2.793, 5.932, 21.961], [7.981, 5.955, 19.9], [2.484, 9.461, 19.852], [9.452, 7.702, 22.452], [2.786, 9.456, 21.964], [2.787, 2.443, 21.955], [2.826, 4.19, 23.915], [9.453, 0.704, 22.447], [0.385, 0.705, 23.978], [0.383, 4.205, 23.973], [6.784, 9.454, 23.543], [5.086, 7.936, 18.424], [0.221, 4.638, 16.44], [0.064, 2.454, 22.157], [1.537, 9.45, 23.553], [5.637, 7.7, 23.967], [0.065, 9.452, 22.169], [7.828, 2.428, 19.79], [5.116, 3.964, 18.486], [5.631, 4.203, 23.964], [9.117, 9.36, 18.25], [8.073, 4.211, 23.906], [-0.039, 4.118, 18.548], [5.207, 0.699, 18.804], [6.381, -0.896, 18.266], [6.652, 0.682, 20.218], [1.536, 5.946, 23.546], [-0.009, 7.787, 18.564], [4.172, 5.946, 18.403], [4.195, 0.704, 22.445], [1.39, 5.985, 18.178], [5.633, 0.71, 23.968], [9.152, 0.676, 20.169], [6.725, 7.487, 19.554], [4.204, 7.698, 22.442], [-0.018, 0.709, 18.388], [5.311, 9.453, 22.159], [9.196, 7.749, 20.3], [1.536, 2.45, 23.544], [5.318, 5.949, 22.144], [3.942, 4.157, 20.277], [2.157, 10.325, 11.264], [1.53, 2.466, 15.505], [6.314, 3.417, 14.422], [8.623, -0.552, 15.652], [9.215, 5.952, 18.335], [4.274, 2.327, 14.262], [2.963, 0.649, 12.658], [4.451, 5.904, 15.9], [8.526, 5.923, 15.674], [1.836, 9.378, 15.109], [5.609, 8.199, 13.835], [0.247, 7.347, 16.428], [5.101, 5.865, 14.321], [5.35, 4.433, 16.589], [5.204, 7.501, 16.49]]}, "run_times": ["melt and quench of 2 cells with the learned potential PET-MAD, 64 runs (159 atoms): 1,997 to 5,311 s each on 4 vCPUs (AMD EPYC, Intel Xeon).", "r²SCAN relaxation, 125 runs (159 atoms): 112 to 1,273 s each on 16 vCPUs (AMD EPYC, Intel Xeon).", "HSE06 single point, 4 runs (159 atoms): 459 to 720 s each on 16 vCPUs (AMD EPYC)."]}